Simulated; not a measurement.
{"formula": "C3H4N2OS", "space_group": "P2_1/c", "property": "relaxed structure and formation energy", "method": {"name": "r²SCAN+rVV10", "program": "dft", "known_error": "On molecular and organic crystals with hydrogen in our tests, none with a Hubbard U, it put 14 formation energies 0.1 eV per atom below their measured enthalpies, and made volumes 5% too small, on average. Its competing phases and elements may have used any of our builds. Put on one zero, their energies agreed within 0.13 meV per atom in nine of ten, but about one magnetic run in fifty ended in another state."}, "notes": ["The hull is built from a list of measured and predicted phases of these elements, in the same method. Most of those were relaxed by a learned potential and then loosely by DFT, which in a few left the potential's cell as it was.", "The formation energy leaves out zero-point energy, which matters with so much hydrogen, and in our tests those of compounds rich in N–H bonds lay 0.06 to 0.19 eV per atom below their measured enthalpies.", "The cohesive energy is relative to free atoms, and not to free molecules.", "An organic compound can lie far above the hull and still keep, since its bonds change only over high barriers.", "The groups are judged by their atoms' distances, and leave out bonds to metals.", "A label such as C1 counts that element's sites, in the structure's order.", "The formation energy is relative to graphite, H₂ molecules, O₂ molecules, N₂ molecules and orthorhombic S₈.", "In a crystal of molecules, the gap in r²SCAN+rVV10 was typically 35 to 45% narrower than by G₀W₀ in our tests."], "structure": {"cell": {"a": 3.846, "b": 8.927, "c": 13.296, "beta": 103.2}, "sites": [["C", "4e", 0.0546, 0.1514, 0.2146], ["C", "4e", 0.1394, 0.7875, 0.4531], ["C", "4e", 0.2003, 0.1923, 0.7059], ["H", "4e", 0.0953, 0.6497, 0.2251], ["H", "4e", 0.2216, 0.5662, 0.0727], ["H", "4e", 0.2692, 0.0685, 0.2331], ["H", "4e", 0.4193, 0.7455, 0.1017], ["O", "4e", 0.4162, 0.136, 0.7795], ["N", "4e", 0.0763, 0.1235, 0.6139], ["N", "4e", 0.2823, 0.671, 0.0486], ["S", "4e", 0.2312, 0.6103, 0.4088]], "relaxed_in": "r²SCAN+rVV10", "before_relaxation": {"source": "a measured one from the Crystallography Open Database", "space_group": "P2_1/c", "cell": {"a": 3.94, "b": 8.977, "c": 13.372, "beta": 103.52}, "sites": [["C", "4e", 0.0566, 0.15, 0.2129], ["C", "4e", 0.1344, 0.7874, 0.4534], ["C", "4e", 0.1983, 0.1939, 0.7053], ["H", "4e", 0.0765, 0.6491, 0.2345], ["H", "4e", 0.2252, 0.584, 0.0692], ["H", "4e", 0.2495, 0.0794, 0.2285], ["H", "4e", 0.3923, 0.732, 0.0903], ["O", "4e", 0.4078, 0.1381, 0.7788], ["N", "4e", 0.0781, 0.1241, 0.6132], ["N", "4e", 0.275, 0.6711, 0.0486], ["S", "4e", 0.2275, 0.6114, 0.4102]]}}, "values": {"formation_energy_eV_per_atom": -0.291, "energy_above_hull_meV_per_atom": 129, "cohesive_energy_eV_per_atom": 4.65, "band_gap_eV": 3.91, "gap_is_direct": false, "least_direct_gap_eV": 4.03, "density_g_per_cm3": 1.74, "volume_Å3_per_atom": 10.1, "magnetic_order": "none", "covalent_groups_of_non_metals_per_formula_unit": {"C3H4N2OS": 1}, "dimensions_of_bonding": 0, "is_polar": false, "nearest_neighbours_Å": {"H–N": 1.02, "C–H": 1.09, "C–O": 1.24, "C–N": 1.32, "C–S": 1.75}, "neighbours": {"C1": "2 H at 1.09 Å (109° apart), 1 C at 1.52 Å and 1 S at 1.79 Å (C–C–S 106°)", "C2": "2 N at 1.32 and 1.33 Å (122° apart) and 1 S at 1.75 Å", "C3": "1 O at 1.24 Å, 1 N at 1.35 Å (O–C–N 124°) and 1 C at 1.52 Å", "H1 and H3": "1 C at 1.09 Å", "H2": "1 N at 1.03 Å, facing 1 N at 1.90 Å (N–H···N 176°)", "H4": "1 N at 1.02 Å, facing 1 O at 1.89 Å (N–H···O 164°)", "O": "1 C at 1.24 Å", "N1": "2 C at 1.33 and 1.35 Å (112° apart)", "N2": "2 H at 1.02 and 1.03 Å (119° apart) and 1 C at 1.32 Å", "S": "2 C at 1.75 and 1.79 Å (90° apart)"}, "lowest_mixture_of_other_formulas": [{"formula": "NH4CH2O2N", "space_group": "Ibam", "share_of_atoms": 0.286, "formation_energy_eV_per_atom": -0.731, "structure_is_from": "the Materials Project"}, {"formula": "C", "share_of_atoms": 0.247}, {"formula": "(NH4)2S5", "space_group": "P2_1/c", "share_of_atoms": 0.243, "formation_energy_eV_per_atom": -0.3, "structure_is_from": "the Materials Project"}, {"formula": "(NH4)2SO4", "space_group": "Pna2_1", "share_of_atoms": 0.146, "formation_energy_eV_per_atom": -0.92, "structure_is_from": "the Materials Project"}, {"formula": "N2", "space_group": "P4_2/mnm", "share_of_atoms": 0.078, "formation_energy_eV_per_atom": -0.047, "structure_is_from": "the Materials Project"}], "energy_above_that_mixture_meV_per_atom": 129}, "measured": ["Measured at 128 K: a = 3.940 Å, b = 8.977 Å, c = 13.372 Å and β = 103.52° (Steel and Guard, Acta Crystallographica C, 1994; COD 2010147). The relaxed volume is 3.4% smaller. In the measured cell, the relaxed fractional coordinates put every atom but H within 0.04 Å of its measured place, and every H within 0.21 Å. A measured place of H is often rough, above all where it was found with X-rays, which hardly see H and put it too near the atom that it is bonded to.", "Measured: volume 10.45 Å³/atom (128 K, diffraction)."], "notes_on_the_results": {"notes": ["DFT reaches this structure both by itself and after a learned potential has taken the relaxation's first steps. No distortion of lower symmetry was looked for, except any that an order of spins or orbitals brings, so the crystal may be unstable against one.", "The strongest bonds, judged by their lengths, form separate C₃H₄ON₂S groups, and the shortest contact between those is H–O at 1.89 Å. Between atoms other than H it is O–N at 2.89 Å.", "Another structure of this formula, a measured one (COD 1551803) in space group P-1, made of separate C₃H₄ON₂S molecules whose atoms are bonded differently, lies 8 meV per atom below the crystal. That structure has a formation energy of −0.299 eV per atom and 9.9 Å³ per atom, and is listed with 22 atoms in its primitive cell. On its own mesh of k-points, that structure's gap is 3.0 eV in r²SCAN+rVV10.", "The relaxed crystal is itself among the listed phases, and the Materials Project or the COD lists a sample in its space group.", "No moments survive from a start with parallel spins.", "The band gap is indirect, from Γ to the zone-boundary point k = (0.5, 0, 0). The least direct gap lies at the zone-boundary point k = (0.5, 0, 0). Here k is in the reciprocal axes of the conventional cell."]}, "run_times": {"relaxation_and_ground_state": ["The learned potential PET-MAD, first guess at the structure, which DFT may not use (44 atoms): 23 s on 4 vCPUs (AMD EPYC).", "r²SCAN+rVV10 single point, 2 runs (44 atoms, 20 k-points, spin-polarised): 11 to 12 s each on 16 vCPUs (Intel Xeon).", "r²SCAN+rVV10 relaxation, 4 runs (44 atoms): from 9 s (84 k-points, 2 steps) to 37 s (20 k-points, 12 steps) on 16 vCPUs, summing to 99 s.", "r²SCAN+rVV10 single point with band energies, 2 runs (44 atoms, 20 k-points): 5 s (bands at 21 k-points) and 22 s (bands at 81 k-points) on 16 vCPUs.", "Together these used 41 vCPU-minutes."]}}